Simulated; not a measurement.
{"formula": "CuCd2NpO6", "space_group": "C2/m", "property": "Bader charges", "method": {"name": "r²SCAN+U (U = 3 eV on Cu), with Bader's analysis of the density", "program": "our DFT code", "known_error": "In our tests on over 100 crystals, our DFT code's and VASP's mean charges of an element differed by 0.01 e in the median, and by about 0.3 e at most, in perchlorates, where our DFT code's match a calculation with all the electrons."}, "notes": ["Sites are numbered by element in the order of the structure's list, and are given only where an element's atoms differ by 0.05 e or more.", "A Bader charge is not an oxidation state: in a salt it's usually smaller, and in an alloy it also counts how the atoms share the space.", "Our own script averages the atoms' charges, and gives any maximum of the density on a bond between two like atoms of a non-metal or metalloid to those atoms.", "The values leave out spin–orbit coupling.", "The remaining notes are on the crystal's structure and ground state.", "A partly filled 5f shell has several states in r²SCAN, and a calculation can end in one that is up to 0.1 eV per atom above the lowest, with another gap and another ranking of the magnetic orders.", "The ground state's moments on neptunium are the spins alone, without the orbital moments that spin–orbit coupling brings. The real moments on neptunium, and their order, may be quite different, or they may vanish.", "r²SCAN puts the filled 5f levels of neptunium too high and the empty ones too low, so the real gap may be much wider than r²SCAN's, as it was by 1.5 to 2 eV in our tests of three dioxides.", "With spin–orbit coupling a gap in r²SCAN+U is usually too narrow, so it needn't be nearer the real one than the gap without.", "r²SCAN+U can choose the wrong magnetic order, or give one to a crystal that really has none."], "values": {"mean_charges_e": {"Cu": 1.23, "Cd": 1.34, "Np": 2.78, "O": -1.12}, "charges_of_unlike_sites_e": {"O1": -1.05, "O2": -1.15}, "mean_basin_volumes_Å3": {"Cu": 10.4, "Cd": 15.0, "Np": 13.9, "O": 12.8}}, "structure": {"cell": {"a": 10.064, "b": 5.623, "c": 5.313, "beta": 119.04}, "sites": [["Cu", "2a", 0, 0, 0], ["Cd", "4i", 0.2521, 0, 0.8096], ["Np", "2d", 0, 0.5, 0.5], ["O", "4i", 0.2957, 0, 0.4491], ["O", "8j", 0.0765, 0.2389, 0.8368]], "relaxed_in": "r²SCAN+U (U = 3 eV on Cu)", "starting_structure": "a calculated one from the Alexandria database"}, "ground_state": {"method": "r²SCAN+U", "program": "our DFT code", "energy_above_hull_meV_per_atom": 24, "magnetic_order": "antiferromagnetic"}, "run_times": {"this_property": ["Our DFT code, r²SCAN+U single point with Bader charges (20 atoms, 150 k-points, spin-polarised): 55 s on 16 vCPUs (Intel Xeon)."]}}